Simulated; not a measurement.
{"formula": "Nb5Ni4As4", "space_group": "I4/m", "property": "Bader charges", "method": {"name": "r²SCAN, with Bader's analysis of the density", "program": "our DFT code", "known_error": "In our tests on over 100 crystals, our DFT code's and VASP's mean charges of an element differed by 0.01 e in the median, and by about 0.3 e at most, in perchlorates, where our DFT code's match a calculation with all the electrons."}, "notes": ["Sites are numbered by element in the order of the structure's list, and are given only where an element's atoms differ by 0.05 e or more.", "A Bader charge is not an oxidation state: in a salt it's usually smaller, and in an alloy it also counts how the atoms share the space.", "Our own script averages the atoms' charges, and gives any maximum of the density on a bond between two like atoms of a non-metal or metalloid to those atoms.", "Electrons between the atoms, as in an electride, count as an atom's unless the density has a maximum there."], "values": {"mean_charges_e": {"Nb": 0.94, "Ni": -0.12, "As": -1.06}, "charges_of_unlike_sites_e": {"Nb1": 0.65, "Nb2": 1.01}, "mean_basin_volumes_Å3": {"Nb": 14.9, "Ni": 11.5, "As": 16.9}}, "structure": {"cell": {"a": 10.164, "c": 3.644}, "sites": [["Nb", "2a", 0, 0, 0], ["Nb", "8h", 0.3057, 0.3708, 0], ["Ni", "8h", 0.1068, 0.5818, 0], ["As", "8h", 0.0575, 0.2593, 0]], "relaxed_in": "r²SCAN", "starting_structure": "a calculated one from the Open Quantum Materials Database"}, "ground_state": {"method": "r²SCAN", "program": "our DFT code", "energy_above_hull_meV_per_atom": 0, "magnetic_order": "none"}, "run_times": {"this_property": ["Our DFT code, r²SCAN single point with Bader charges (13 atoms, 648 k-points): 22 s on 16 vCPUs (AMD EPYC)."]}}